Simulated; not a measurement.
{"formula": "Sr2CuZnO2Se2", "space_group": "P3m1", "property": "electric field gradients and quadrupole couplings", "method": {"name": "r²SCAN", "program": "dft", "known_error": "In our tests on 74 crystals, none a known magnet or with a U, 83 quadrupole couplings lay typically 10% from the measured ones, but small ones can be far off, and in four salts with nearly degenerate d orbitals Fe's Mössbauer splittings were mostly 1.6 to 3 times too large."}, "notes": ["The gradients are for atoms at rest. Vzz is the tensor's principal value of largest size. A coupling is the size of eQVzz/h, for the isotope's tabulated quadrupole moment Q (Stone, IAEA, INDC(NDS)-0833, 2021). A site's number counts its element's sites in the structure's order.", "The gradients are those of the magnetic state, whose order, uneven filling of the orbitals or slight distortion can give a site a gradient or an asymmetry that the structure's symmetry forbids. Where it makes a site's atoms differ, the largest is given. An NQR line leaves out the hyperfine field of that order, which would split it.", "The remaining notes are on the crystal's structure and ground state.", "r²SCAN binds monovalent Cu in oxides too weakly against divalent Cu and the metal, by about 0.1 eV for each Cu atom in our test against measurement. So it makes Cu₂O unstable against CuO and Cu, though the real one is stable."], "caution": "Some of these results are doubtful; see the notes after them.", "structure": {"cell": {"a": 4.001, "c": 11.68}, "sites": [["Sr", "1a", 0, 0, 0], ["Sr", "1b", "1/3", "2/3", 0.4915], ["Cu", "1c", "2/3", "1/3", 0.219], ["Zn", "1c", "2/3", "1/3", 0.7139], ["O", "1c", "2/3", "1/3", 0.057], ["O", "1c", "2/3", "1/3", 0.5519], ["Se", "1a", 0, 0, 0.2851], ["Se", "1b", "1/3", "2/3", 0.7942]], "relaxed_in": "r²SCAN", "starting_structure": "a calculated one from the Open Quantum Materials Database"}, "values": {"sites": {"Sr1": {"Vzz_1e21_V_per_m2": 9.65, "asymmetry": 0.0, "isotope": "87Sr", "quadrupole_coupling_size_MHz": 71.1, "highest_NQR_line_MHz": 11.9}, "Sr2": {"Vzz_1e21_V_per_m2": 9.64, "asymmetry": 0.0, "isotope": "87Sr", "quadrupole_coupling_size_MHz": 71.1, "highest_NQR_line_MHz": 11.8}, "Cu": {"Vzz_1e21_V_per_m2": -1.71, "asymmetry": 0.0, "Vzz_axis": "along c (towards a neighbouring O)", "isotope": "63Cu", "quadrupole_coupling_size_MHz": 9.1, "highest_NQR_line_MHz": 4.55}, "Zn": {"Vzz_1e21_V_per_m2": -6.84, "asymmetry": 0.0, "isotope": "67Zn", "quadrupole_coupling_size_MHz": 20.2, "highest_NQR_line_MHz": 6.06}, "O1": {"Vzz_1e21_V_per_m2": 7.47, "asymmetry": 0.0, "isotope": "17O", "quadrupole_coupling_size_MHz": 4.62, "highest_NQR_line_MHz": 1.39}, "O2": {"Vzz_1e21_V_per_m2": 5.32, "asymmetry": 0.0, "isotope": "17O", "quadrupole_coupling_size_MHz": 3.29, "highest_NQR_line_MHz": 0.988}, "Se1": {"Vzz_1e21_V_per_m2": -12.0, "asymmetry": 0.0}, "Se2": {"Vzz_1e21_V_per_m2": -8.3, "asymmetry": 0.0}}}, "ground_state": {"method": "r²SCAN", "program": "dft", "energy_above_hull_meV_per_atom": 53, "magnetic_order": "ferromagnetic", "kind_of_order_is_decided_in_this_method": false}, "notes_on_the_results": {"notes": ["At Cu, a coarser mesh of k-points changes the gradient by 5%.", "By Löwdin's projections, Cu's d orbitals hold 9.53 electrons, and dxy + dx²−y² − (dxz + dyz)/2 − dz² is +0.13, with z along the axis of Vzz. These counts move charge from anions to cations, so they compare only between sites with like neighbours, and to about 0.03 electron. A positive imbalance makes Vzz more positive, but uneven p orbitals, which aren't counted, often outweigh it.", "At Sr1, Sr2, Zn, O1, O2, Se1 and Se2, a coarser mesh of k-points may change the gradient by up to a quarter, or by 0.04 × 10²¹ V/m² where it is small.", "The remaining notes are on the crystal's structure and ground state.", "The magnetic order is undecided, since the lowest states are too close to rank with confidence. DFT often gives a metal weak moments that the real one lacks, so this one's may not be real."]}, "run_times": {"this_property": ["r²SCAN single point with electric field gradients, 2 runs (8 atoms, spin-polarised): 68 s (1,458 k-points) and 1.8 min (2,800 k-points) on 16 vCPUs (AMD EPYC).", "r²SCAN single point (8 atoms, 576 k-points, spin-polarised): 37 s on 16 vCPUs (AMD EPYC).", "Together these used 56 vCPU-minutes."]}}